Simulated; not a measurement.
{"material": "amorphous B₄₁Zn₃₀Si₂₉ oxide", "family": "silicate glasses and oxynitrides", "design": {"base": "B", "second": "Zn", "second_percent": 30, "third": "Si", "third_percent": 29, "fourth": null, "fourth_percent": 0, "nitrogen": 0}, "nominal_atomic_percent": {"B": 16.43, "O": 59.92, "Si": 11.62, "Zn": 12.02}, "method": "One cell of this glass, which learned potentials quenched from the melt and DFT then relaxed. One cell's values scatter about the glass's. Springs kept the hot anions from pairing. So fast a quench leaves more disorder than a real glass has, and the composition may really crystallise or unmix. VASP then calculated the cells in r²SCAN+rVV10 at one k-point, without spin. A cell counts as relaxed if no force is over 0.15 eV/Å. A learned potential proposes how the ions follow a strain or a field, and directions in which it slides are pinned. That can leave one cell's modulus a fifth too high. The moduli are Voigt's averages, an upper bound. Neighbours are counted within 1.32 times the cation's usual distance to its three nearest anions, and their means are over the cations. The mean bond length averages each kind of bond's median. The formation energy is from the elements' crystals and molecules, whose runs had their own cutoff and k-meshes, with no correction. The electrons' responses are plain r²SCAN's. The spectrum is of independent electrons on a finer mesh, with the empty bands raised by HSE06's shift. Tauc's line is fitted where α is 30,000 to 200,000 per cm, and no gap is given where it ends well below the cells' lowest transitions. The index is at 633 nm, from ε∞ in a finite field, with that spectrum's dispersion.", "check_against_measurements": {"summary": "Against measurements on dense films and bulk glasses of oxides and oxynitrides, this method's mean error, and its root-mean-square error in a change, were: density 1% low and 5% (45 cases); Young's modulus 18% low and 21% (29 cases); index 1% high and 3% (34 cases); dielectric constant κ 3% low and 37% (76 cases); Tauc gap 13% low and 23% (31 cases, and 1 with no value). Over amorphous materials of all sorts, they were 1% high and 2% for 50 bond lengths, and 1% high and 13% for 53 coordination numbers. No formation energy or thermal conductivity was compared.", "properties": {"density": {"bar": "met", "least_change_taken_as_resolved": "12%"}, "Young's modulus": {"bar": "missed, with an error in a change of 21% (23% among films), against a bar of 11% and 64% for predicting no change", "least_change_taken_as_resolved": "26%"}, "refractive index": {"bar": "missed, with an error in a change of 4.1% among films, against a bar of 3.5% and 19% for predicting no change", "least_change_taken_as_resolved": "7%"}, "dielectric constant κ": {"bar": "missed, with an error in a change of 37% (45% among films), against a bar of 15% and 90% for predicting no change", "least_change_taken_as_resolved": "57%"}, "Tauc gap": {"bar": "missed, with an error in a change of 23%, against a bar of 9% and 39% for predicting no change", "least_change_taken_as_resolved": "26%"}, "mean bond length": {"bar": "missed, with an error in a change of 2.7% among films, against a bar of 2% and 22% for predicting no change", "least_change_taken_as_resolved": "4%"}, "mean coordination number": {"bar": "missed, with an error in a change of 13% (15% among films), against a bar of 10% and 69% for predicting no change", "least_change_taken_as_resolved": "17%"}}}, "atoms_in_the_cell": {"B": 16, "O": 58, "Si": 11, "Zn": 12}, "density_g_per_cm3": 3.008, "youngs_modulus_gpa": 51.862, "mean_coordination": 3.692, "mean_bond_length_angstrom": 1.649, "formation_energy_ev_per_atom": -2.436, "bulk_modulus_gpa": 41.711, "shear_modulus_gpa": 20.059, "failures": [], "structure_from_the_learned_potential": {"cubic_cell_side_angstrom": 10.68, "positions_angstrom": {"B": [[4.523, 9.933, 6.821], [1.965, 2.058, 4.219], [1.866, 9.872, 1.204], [1.358, 4.041, 3.556], [5.08, 8.358, 10.189], [2.633, 0.629, 8.165], [8.069, 4.806, 0.571], [8.586, 0.269, 7.729], [0.229, 9.192, 10.398], [10.008, 3.591, 10.309], [0.034, 6.159, 3.48], [3.025, 3.869, 5.817], [2.209, 5.881, 7.041], [6.366, 5.764, 5.061], [6.115, 3.917, 9.87], [4.511, 5.883, 10.362]], "O": [[7.175, 3.873, 0.083], [8.61, 10.279, 2.408], [2.379, 3.099, 0.578], [3.108, 10.169, 7.472], [7.693, 5.805, 5.493], [2.154, 4.733, 2.635], [8.829, 1.199, 8.697], [3.528, 1.387, 8.826], [0.178, 4.815, 3.871], [1.063, 8.862, 0.783], [5.287, 0.392, 6.751], [10.406, 3.289, 6.466], [10.135, 2.395, 0.261], [9.851, 9.287, 4.347], [7.629, 9.95, 7.954], [5.869, 4.57, 4.632], [4.447, 3.437, 2.111], [7.376, 7.308, 7.646], [3.001, 5.224, 6.137], [0.599, 7.071, 4.305], [5.465, 9.124, 2.49], [3.133, 1.572, 3.56], [4.592, 0.887, 1.561], [3.668, 5.443, 0.644], [1.453, 1.101, 5.1], [8.594, 8.237, 0.778], [7.661, 5.849, 1.345], [0.932, 2.634, 3.26], [5.769, 1.994, 3.788], [2.869, 9.617, 2.114], [5.368, 5.049, 9.68], [9.994, 6.475, 2.378], [1.257, 0.839, 8.143], [6.771, 2.512, 6.128], [9.376, 4.666, 0.21], [4.113, 9.304, 5.501], [2.153, 3.496, 4.761], [2.716, 7.077, 7.446], [9.134, 0.375, 6.503], [7.303, 0.032, 0.24], [3.716, 2.947, 6.394], [4.464, 9.468, 0.04], [6.368, 8.421, 9.751], [5.947, 2.755, 9.184], [5.227, 8.794, 7.495], [10.559, 3.676, 9.062], [7.949, 7.805, 3.239], [8.066, 3.227, 3.874], [0.369, 8.802, 9.155], [9.607, 7.502, 6.278], [5.585, 6.887, 5.109], [1.019, 5.419, 7.493], [4.379, 7.202, 10.066], [1.123, 8.98, 6.021], [9.092, 5.309, 7.613], [7.217, 9.768, 4.715], [9.924, 10.185, 0.014], [1.74, 0.458, 0.653]], "Si": [[4.5, 1.986, 2.819], [4.416, 9.878, 1.62], [3.143, 4.189, 1.484], [10.631, 8.226, 5.258], [10.441, 4.416, 7.632], [6.659, 3.117, 4.629], [6.703, 8.663, 8.197], [8.507, 9.891, 0.831], [8.381, 9.338, 3.696], [8.558, 7.087, 1.912], [8.439, 6.513, 6.753]], "Zn": [[10.612, 1.059, 9.548], [5.596, 8.709, 4.292], [7.274, 1.508, 9.837], [1.687, 8.661, 7.876], [2.449, 10.192, 5.234], [4.247, 7.343, 6.367], [6.996, 0.621, 5.799], [0.906, 2.056, 1.457], [3.35, 1.516, 10.665], [0.146, 1.295, 6.504], [5.057, 2.198, 7.474], [9.553, 3.605, 4.803]]}}, "structure_relaxed_by_dft": {"cubic_cell_side_angstrom": 10.66, "positions_angstrom": {"B": [[4.557, 9.923, 6.813], [1.938, 2.055, 4.226], [1.84, 9.838, 1.214], [1.323, 4.059, 3.598], [5.056, 8.33, 10.147], [2.641, 0.621, 8.164], [8.007, 4.785, 0.616], [8.569, 0.27, 7.753], [0.213, 9.131, 10.367], [9.955, 3.581, 10.307], [0.064, 6.169, 3.465], [3.044, 3.844, 5.81], [2.251, 5.85, 7.039], [6.373, 5.755, 5.013], [6.068, 3.913, 9.871], [4.433, 5.875, 10.328]], "O": [[7.097, 3.859, 0.142], [8.628, 10.262, 2.376], [2.257, 3.095, 0.598], [3.13, 10.156, 7.447], [7.696, 5.774, 5.467], [2.079, 4.751, 2.638], [8.804, 1.229, 8.696], [3.529, 1.381, 8.831], [0.175, 4.856, 3.973], [1.034, 8.825, 0.794], [5.331, 0.4, 6.757], [10.39, 3.258, 6.47], [10.047, 2.378, 0.282], [9.873, 9.333, 4.347], [7.631, 9.925, 8.01], [5.876, 4.565, 4.564], [4.364, 3.452, 2.077], [7.412, 7.307, 7.599], [3.054, 5.199, 6.133], [0.658, 7.138, 4.202], [5.485, 9.121, 2.432], [3.09, 1.568, 3.524], [4.558, 0.904, 1.523], [3.555, 5.43, 0.595], [1.456, 1.095, 5.117], [8.574, 8.19, 0.778], [7.617, 5.824, 1.409], [0.867, 2.646, 3.306], [5.733, 2.007, 3.737], [2.884, 9.584, 2.079], [5.313, 5.041, 9.676], [9.987, 6.414, 2.355], [1.258, 0.803, 8.161], [6.786, 2.529, 6.075], [9.304, 4.654, 0.207], [4.156, 9.3, 5.478], [2.165, 3.495, 4.752], [2.752, 7.055, 7.433], [9.104, 0.363, 6.514], [7.252, 0.001, 0.235], [3.704, 2.893, 6.385], [4.467, 9.474, 10.646], [6.359, 8.325, 9.737], [5.942, 2.761, 9.155], [5.237, 8.775, 7.493], [10.547, 3.667, 9.074], [7.99, 7.799, 3.263], [8.073, 3.189, 3.805], [0.378, 8.722, 9.131], [9.64, 7.448, 6.187], [5.601, 6.885, 5.064], [1.074, 5.361, 7.495], [4.31, 7.202, 10.05], [1.161, 8.966, 6.013], [9.116, 5.304, 7.588], [7.227, 9.78, 4.685], [9.875, 10.128, 10.625], [1.672, 0.456, 0.689]], "Si": [[4.455, 1.999, 2.783], [4.425, 9.876, 1.568], [3.044, 4.199, 1.469], [0.0, 8.235, 5.212], [10.451, 4.39, 7.633], [6.659, 3.107, 4.564], [6.714, 8.629, 8.196], [8.473, 9.845, 0.809], [8.407, 9.348, 3.685], [8.553, 7.055, 1.927], [8.463, 6.493, 6.709]], "Zn": [[10.588, 1.058, 9.556], [5.619, 8.707, 4.24], [7.239, 1.499, 9.842], [1.712, 8.633, 7.867], [2.484, 10.185, 5.236], [4.265, 7.344, 6.322], [7.044, 0.629, 5.808], [0.804, 2.033, 1.52], [3.24, 1.537, 10.651], [0.149, 1.271, 6.518], [5.07, 2.206, 7.464], [9.519, 3.583, 4.811]]}}, "run_times": ["melt and quench on the learned potential PET-MAD-S 1.6 (with VASP's single points, to correct its pressure), 6 runs (97 to 100 atoms): 10,040 to 10,697 s each on 4 vCPUs (AMD EPYC).", "r²SCAN+rVV10 relaxation in VASP, 6 runs (97 to 100 atoms): 434 to 1,810 s each on 16 vCPUs (AMD EPYC, Intel Xeon).", "r²SCAN response to a field in VASP, 4 runs (97 to 100 atoms): 1,253 to 1,657 s each on 16 vCPUs (AMD EPYC).", "r²SCAN response to a field in VASP (again, by damped steps, as the Born charges had missed their sum rule) (100 atoms): 1,908 s on 16 vCPUs (AMD EPYC).", "r²SCAN+rVV10 force constants in VASP, 4 runs (97 to 100 atoms): 916 to 1,217 s each on 16 vCPUs (AMD EPYC, Intel Xeon).", "r²SCAN+rVV10 elastic constants in VASP, 6 runs (97 to 100 atoms): 1,823 to 2,943 s each on 16 vCPUs (AMD EPYC).", "HSE06 levels in VASP, 4 runs (97 to 100 atoms): 165 to 294 s each on 16 vCPUs (AMD EPYC).", "r²SCAN optical spectrum in VASP, 4 runs (97 to 100 atoms): 730 to 1,211 s each on 16 vCPUs (AMD EPYC)."]}